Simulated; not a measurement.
{"formula": "Ag2HgSnTeS3", "space_group": "Cm", "property": "Seebeck coefficient against doping and temperature", "of": {"carriers": "holes"}, "method": {"name": "Boltzmann equation at a constant relaxation time, on HSE06's bands with spin–orbit coupling, as our own script fitted them to its levels and r²SCAN's", "program": "The DFT code and BoltzTraP2 26.3.1", "known_error": "In our tests on five undoped semimetals at 300 K, it had the wrong sign in two, and missed the measured coefficients by 8 to 79 μV/K, while it gave another, Fe₂VAl, a false gap of about 1 eV. In later tests with the DFT code on ScAs and WSi₂, whose bands overlap by over 1 eV, it had the right signs, and missed their small coefficients by up to 7 μV/K. In our tests on 16 doped crystals with gaps under 1 eV in r²SCAN, it missed 66 measured coefficients by 20 μV/K in the median, and nine in ten by under 70."}, "notes": ["BoltzTraP2 interpolated the bands from 490 k-points that symmetry leaves distinct, and misses further points near the edges by about 1 meV.", "Each mass is that of one parabolic band with as many holes and the same conductivity or Seebeck coefficient. Those are of the holes alone, and count the undoped crystal's own among them.", "While one sign of carrier conducts, the coefficient depends on how the relaxation time changes with energy, and not on its length. The second set of values has scattering in proportion to the density of states, which in doped crystals missed measurements by more, nearly always falling short, and sometimes had the wrong sign.", "The highest power factor is sought among the dopings of 10¹⁷ to 10²¹ per cm³ that give the coefficient the carriers' own sign, and leave the Fermi level within 0.5 eV of the gap.", "Doping only moves the Fermi level in the static crystal's bands, which is crude at 10²¹ per cm³. Phonon drag and polarons are left out, and whether the crystal can be so doped or so heated isn't calculated.", "The remaining notes are on the crystal's structure and ground state.", "The ground state's two gaps alone don't show whether spin–orbit coupling has inverted the bands.", "r²SCAN+rVV10 puts Cu's and Ag's filled d levels too high, so such a compound's gap is typically 0.6 to 1.1 eV too narrow, and can close."], "caution": "Some of these results are doubtful; see the notes after them.", "values": {"net_doping_per_cm3": [1e+18, 1e+19, 1e+20, 1e+21], "seebeck_coefficient_microvolt_per_K": {"300 K": [572, 375, 191, 51], "600 K": [647, 463, 268, 95], "900 K": [-2, 478, 312, 127]}, "seebeck_coefficient_with_scattering_by_density_of_states_microvolt_per_K": {"300 K": [492, 298, 134, 26], "600 K": [111, 400, 218, 63], "900 K": [-386, -158, 252, 95]}, "seebeck_coefficient_by_axis_microvolt_per_K": {"best conducting": {"300 K": [571, 375, 191, 53], "600 K": [657, 464, 270, 98], "900 K": [261, 498, 314, 129]}, "second": {"300 K": [571, 374, 188, 38], "600 K": [620, 452, 256, 74], "900 K": [-215, 424, 294, 106]}, "third": {"300 K": [604, 408, 220, 47], "600 K": [492, 482, 287, 113], "900 K": [-404, 236, 353, 192]}}, "conductivity_over_relaxation_time_1e18_per_ohm_m_s": {"300 K": [0.042, 0.42, 4.0, 30], "600 K": [0.035, 0.35, 3.4, 28], "900 K": [0.1, 0.31, 3.0, 25]}, "conductivity_over_relaxation_time_by_axis_1e18_per_ohm_m_s": {"best conducting": {"300 K": [0.1, 1.0, 9.6, 74], "600 K": [0.086, 0.85, 8.3, 69], "900 K": [0.16, 0.76, 7.4, 64]}, "second": {"300 K": [0.022, 0.21, 2.0, 14], "600 K": [0.018, 0.17, 1.7, 12], "900 K": [0.084, 0.15, 1.4, 10]}, "third": {"300 K": [0.0021, 0.021, 0.22, 2.1], "600 K": [0.0025, 0.022, 0.22, 2.0], "900 K": [0.061, 0.03, 0.22, 2.2]}}, "undoped_seebeck_coefficient_microvolt_per_K": {"600 K": -348, "900 K": -234}, "undoped_seebeck_coefficient_with_scattering_by_density_of_states_microvolt_per_K": {"600 K": -526, "900 K": -340}, "undoped_seebeck_coefficient_by_axis_microvolt_per_K": {"best conducting": {"600 K": -99, "900 K": -47}, "second": {"600 K": -473, "900 K": -334}, "third": {"600 K": -569, "900 K": -390}}, "undoped_conductivity_over_relaxation_time_1e18_per_ohm_m_s": {"600 K": 0.0092, "900 K": 0.14}, "undoped_conductivity_over_relaxation_time_by_axis_1e18_per_ohm_m_s": {"best conducting": {"600 K": 0.011, "900 K": 0.17}, "second": {"600 K": 0.0091, "900 K": 0.14}, "third": {"600 K": 0.0074, "900 K": 0.11}}, "undoped_carriers_of_each_sign_per_cm3": {"600 K": 4.2e+16, "900 K": 7e+17}, "fermi_level_below_the_valence_band_top_eV": {"300 K": [-0.1, -0.04, 0.03, 0.17], "600 K": [-0.27, -0.15, -0.02, 0.16], "900 K": [-0.44, -0.28, -0.1, 0.14]}, "conductivity_mass_in_electron_masses": {"300 K": [0.67, 0.67, 0.71, 0.94], "600 K": [0.81, 0.81, 0.83, 1.0], "900 K": [0.93, 0.93, 0.95, 1.1]}, "seebeck_mass_in_electron_masses": {"300 K": [1.8, 1.8, 1.9, 1.7], "600 K": [1.8, 1.8, 1.8, 1.7], "900 K": [1.7, 1.7, 1.7, 1.6]}, "highest_power_factor_over_relaxation_time_1e10_W_per_m_K2_s": {"300 K": 15, "600 K": 32, "900 K": 45}, "doping_at_that_power_factor_per_cm3": {"300 K": 2e+20, "600 K": 4e+20, "900 K": 6e+20}, "seebeck_coefficient_at_that_power_factor_microvolt_per_K": {"300 K": 147, "600 K": 164, "900 K": 171}, "gap_of_these_bands_eV": 0.66}, "structure": {"cell": {"a": 8.44, "b": 8.132, "c": 7.344, "beta": 124.21}, "sites": [["Ag", "4b", 0, 0.204, 0], ["Hg", "2a", 0.4547, 0, 0.4688], ["Sn", "2a", 0.9543, 0, 0.4653], ["Te", "2a", 0.3462, 0, 0.7582], ["S", "2a", 0.8293, 0, 0.6902], ["S", "4b", 0.3541, 0.2622, 0.2224]], "relaxed_in": "r²SCAN+rVV10", "starting_structure": "a calculated one from the Open Quantum Materials Database"}, "ground_state": {"method": "r²SCAN+rVV10", "program": "dft", "energy_above_hull_meV_per_atom": 49, "magnetic_order": "none"}, "notes_on_the_results": {"notes": ["The bands are r²SCAN's, corrected by a fit to HSE06's own levels at 47 k-points. Near the edges the fit misses a point that is left out of it by about 3 meV, on average.", "The bands have a gap of 0.66 eV, against a gap of 0.15 eV in r²SCAN with spin–orbit coupling. HSE06 was made self-consistent on a thin k-mesh, which can widen a narrow gap by about 0.05 eV.", "Within 0.3 eV of their top, the valence bands have maxima at Γ (one valley).", "The undoped crystal's own electrons and holes change the coefficient by 10 μV/K or more up to 10¹⁸ per cm³ at 600 K and up to 10¹⁹ at 900 K, and the second set's often at heavier doping and lower temperature too. Those values, of which some even have their sign reversed, hang on the gap, and on giving electrons and holes the same relaxation time.", "The undoped values hang on the gap, and the coefficient above all on the assumption that electrons and holes have the same relaxation time. At 600 K they hold only for a perfect crystal, since a real one's defects can outnumber so few carriers. At 300 K the gap is too wide for the sums to give them.", "The values without an axis are for grains of all orientations side by side. In so low a symmetry the axes are the conductivity's principal ones, which are found anew at each doping and temperature. It can conduct under 5% as well along the third as it does at best, so the coefficient there is of little use, and a few carriers of the other sign can set it."]}, "run_times": {"this_property": ["r²SCAN single point, 2 runs (8 atoms): 10 s (45 k-points) and 14 s (180 k-points) on 4 vCPUs (AMD EPYC).", "r²SCAN single point with band energies (8 atoms, 120 k-points, bands at 195 k-points): 13 s on 16 vCPUs (AMD EPYC).", "r²SCAN single point with band energies, 2 runs (8 atoms, 120 k-points): 11 s (bands at 21 k-points) and 42 s (bands at 5 k-points) on 4 vCPUs.", "r²SCAN+SOC single point with band energies, 7 runs (8 atoms, 100 k-points): from 22 s (bands at 8 k-points) to 57 s (bands at 130 k-points) on 16 vCPUs, summing to 4.7 min.", "Gaussian-process model of a hybrid's correction to the bands, 3 runs: 1 to 3 s each on 4 vCPUs, summing to 6 s.", "HSE06+SOC single point with band energies, 2 runs (8 atoms, 16 k-points, light settings): 2.3 min (bands at 17 k-points) and 2.6 min (bands at 22 k-points) on 16 vCPUs (AMD EPYC).", "r²SCAN+SOC single point with band energies, 2 runs (8 atoms, 100 k-points): 14 s (bands at 6 k-points) and 19 s (bands at 18 k-points) on 16 vCPUs (AMD EPYC).", "BoltzTraP2, band interpolation and Boltzmann transport (8 atoms, 8 bands, 490 irreducible k-points): 24 s on 4 vCPUs (Intel Xeon).", "BoltzTraP2, band interpolation and search for valleys (8 atoms, 8 bands, 490 irreducible k-points): 25 s on 4 vCPUs (Intel Xeon).", "Together these used 2.9 vCPU-hours."]}}